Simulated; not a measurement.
{"formula": "Fr3IrH6", "space_group": "Fm-3m", "property": "refractive index and optical absorption", "method": {"name": "r²SCAN by independent particles, moved to HSE06's gap, without excitons, local fields, phonons or spin–orbit coupling", "program": "dft", "known_error": "In our tests on 54 crystals with direct gaps over 1.2 eV, it missed the refractive index measured below the gap by 3% on average, while Abbe numbers were about a quarter too high, and absorption near the edge was often only half the measured."}, "notes": ["If p, d or f levels of Ir form a band edge, spin–orbit coupling mixes them, which can brighten a weak or forbidden transition, though not one that parity forbids.", "If this gap lies between the filled and the empty d levels of Ir, excitations within that shell can absorb light far below it.", "The onsets share the error of HSE06's gap. In our tests on nine compounds of Pd, Pt or Ir without moments, none an oxide, fluoride or chloride, HSE06 missed the measured gap by 0.3 eV on average, either way.", "The remaining notes are on the crystal's structure and ground state.", "Nearly all the compounds of Fr from which the hull is built are copies of like elements' compounds, so a missing competing phase is likelier than usual.", "The gap in r²SCAN is typically 20 to 30% too narrow, by our tests.", "With spin–orbit coupling a gap in r²SCAN is usually too narrow, so it needn't be nearer the real one than the gap without."], "caution": "Some of these results are doubtful; see the notes after them.", "values": {"refractive_index_at_long_wavelengths": 1.95, "electronic_permittivity": 3.8, "refractive_index_at_589_nm": 2.0, "abbe_number": 24, "onset_of_direct_absorption_at_1_per_μm_eV": 4.34, "onset_above_band_gap_eV": 0.31, "onset_of_direct_absorption_at_10_per_μm_eV": 4.81, "direct_absorption_at_589_nm_per_μm": 0, "efficiency_of_an_ideal_solar_cell_0.5_μm_thick_by_direct_absorption_percent": 0.0}, "structure": {"cell": {"a": 9.285}, "sites": [["Fr", "4a", 0, 0, 0], ["Fr", "8c", 0.25, 0.25, 0.25], ["Ir", "4b", 0.5, 0.5, 0.5], ["H", "24e", 0.319, 0, 0]], "relaxed_in": "r²SCAN", "starting_structure": "a guess, made by putting other elements into another crystal's structure, with its cell estimated from like compounds, by learned potentials and a fit to DFT's volumes"}, "ground_state": {"method": "r²SCAN", "program": "dft", "energy_above_hull_meV_per_atom": 0, "magnetic_order": "none"}, "notes_on_the_results": {"notes": ["Every transition is moved up by 0.85 eV, which makes the least direct gap 4.03 eV, as in HSE06. That is also its band gap.", "The transition across r²SCAN's least direct gap, at Γ, is forbidden or nearly so: its Kane energy 2|p|²/m is under 0.01 eV. The first transition at that point whose mean Kane energy is 1 eV or more lies 1.30 eV higher.", "Direct absorption that is under 1 per μm, but can still matter in a thick piece, begins at the least direct gap of 4.03 eV.", "Up to 11 eV, the mean ε₂, smoothed by 0.1 eV, has peaks of 8.2 at 5.6 eV, 3.1 at 8.4 eV and 2.0 at 10.1 eV.", "Spin–orbit coupling, which is left out, narrows the least direct gap by 0.37 eV, and may move the onsets by as much."]}, "run_times": {"this_property": ["HSE06 single point with band energies (10 atoms, 3×3×3 k-mesh, bands at 4 k-points): 8 s on 16 vCPUs (AMD EPYC).", "r²SCAN single point with independent-particle optics, 2 runs (10 atoms, 5×5×5 k-mesh): 21 s (1 k-point for the optics, 24 empty bands) and 35 s (44 empty bands, k·p interpolation between the k-points) on 4 vCPUs (Intel Xeon).", "Together these used 5.9 vCPU-minutes."]}}